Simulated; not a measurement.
{"formula": "SrGeO3", "space_group": "P2_1/c", "property": "refractive index and optical absorption", "method": {"name": "r²SCAN by independent particles, moved to HSE06's gap, without excitons, local fields, phonons or spin–orbit coupling", "program": "dft", "known_error": "In our tests on 54 crystals with direct gaps over 1.2 eV, it missed the refractive index measured below the gap by 3% on average, while Abbe numbers were about a quarter too high, and absorption near the edge was often only half the measured."}, "notes": ["The remaining notes are on the crystal's structure and ground state.", "The gap in r²SCAN is typically 20 to 30% too narrow, by our tests."], "caution": "The crystal's structure or ground state is in some doubt; see the notes after the results.", "values": {"refractive_index_at_long_wavelengths": 1.69, "electronic_permittivity": 2.87, "refractive_index_at_589_nm": 1.71, "refractive_index_at_589_nm_by_polarisation": {"nearly perpendicular to the ab plane": 1.69, "along b": 1.72, "at 3° from a": 1.74}, "birefringence_at_long_wavelengths": 0.049, "birefringence_at_589_nm": 0.051, "abbe_number": 51, "onset_of_direct_absorption_at_1_per_μm_eV": 5.37, "onset_above_band_gap_eV": 0.16, "onset_of_direct_absorption_at_10_per_μm_eV": 6.38, "direct_absorption_at_589_nm_per_μm": 0, "efficiency_of_an_ideal_solar_cell_0.5_μm_thick_by_direct_absorption_percent": 0.0}, "structure": {"cell": {"a": 6.873, "b": 5.049, "c": 10.247, "beta": 117.75}, "sites": [["Sr", "4e", 0.2163, 0.2378, 0.137], ["Ge", "4e", 0.4096, 0.7502, 0.498], ["O", "4e", 0.1763, 0.7419, 0.0245], ["O", "4e", 0.3402, 0.0646, 0.8846], ["O", "4e", 0.4525, 0.5509, 0.8683]], "relaxed_in": "r²SCAN", "starting_structure": "a calculated one from the Alexandria database"}, "ground_state": {"method": "r²SCAN", "program": "dft", "energy_above_hull_meV_per_atom": 79, "magnetic_order": "none"}, "notes_on_the_results": {"notes": ["Every transition is moved up by 1.10 eV, which makes the least direct gap 5.27 eV, as in HSE06. The band gap in HSE06 is 5.22 eV, and without phonons nothing is absorbed between the two.", "The transition across r²SCAN's least direct gap, at Γ, is weak: its Kane energy 2|p|²/m is 0.25 eV, as a mean over polarisations. The first transition at that point whose mean Kane energy is 1 eV or more lies 0.05 eV higher.", "Some polarisation reaches 1 per μm at 5.34 eV, and at 6.17 eV all of them do, a spread of 0.84 eV. The first polarisation lies along b and the last at 10° from a, 90° apart.", "Up to 12 eV, the mean ε₂, smoothed by 0.1 eV, has peaks of 3.5 at 10.6 eV and 3.3 at 11.6 eV.", "The onsets share the error of HSE06's gap. In our tests on crystals other than halides to which it gave 4 to 6 eV, HSE06 missed 14 measured band gaps by 0.4 eV on average, nearly always too narrow, and 28 edges of absorption by as much, either way.", "The remaining notes are on the crystal's structure and ground state.", "The crystal lies 79 meV per atom above another structure of this formula, a measured one (COD 1530475) in space group P-1."]}, "run_times": {"this_property": ["HSE06 single point with band energies (20 atoms, 18 k-points, bands at 7 k-points): 16 s on 16 vCPUs (AMD EPYC).", "r²SCAN single point with independent-particle optics (20 atoms, 60 k-points, 30-point k-mesh for the optics, 169 bands, k·p interpolation between the k-points): 74 s on 4 vCPUs (AMD EPYC).", "r²SCAN single point with independent-particle optics (20 atoms, 60 k-points, 1 k-point for the optics, 57 empty bands): 30 s on 4 vCPUs (AMD EPYC).", "Together these used 11 vCPU-minutes."]}}